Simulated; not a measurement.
{"formula": "V2O5", "space_group": "Pmmn", "property": "doping limits", "method": {"name": "r²SCAN+rVV10 supercells of the charged native defects, at one k-point, corrected for their size, and set against HSE06's band edges", "program": "VASP 6.6.1, with our DFT code for the band edges and the permittivity, and pydefect 0.10.1 for the correction", "known_error": "Where two crystals' limits differed by 0.75 eV or more, the one with the lower value had reached the higher measured carrier density in 26 of 26 p-type pairs, mostly against three oxides, and 36 of 47 n-type ones, and in wide gaps the limits can be too hopeful by 0.7 eV or more."}, "notes": ["The limits are from vacancies of V and O; interstitial V and O; the antisites O on V and V on O. Net charges are in brackets, with any spin. With its electrons paired, each is taken at its usual charges, or, if it has none, at growing charges of both signs, up to one that is too great for it, and beyond 4 only as far as its ions' full charges lead. Unpaired electrons are tried where one of those states has a level for them. A listed state needn't be the defect's stable one anywhere in the gap, and at a high charge may include carriers that the host traps beside it. The supercell has 112 atoms, and its images lie 11.0 Å apart. There, at one mean-value k-point, away from Γ, VASP relaxed 64 defect structures with PBEsol, and then, with r²SCAN+rVV10, each defect's best at each charge that it held. A relaxation stops, often at its first step in the second functional, once it is predicted to gain under 4 meV more in the first or 8 meV in the second, and that gain is counted. One that runs out of steps may have up to 50 meV left. The size correction (after Kumagai and Oba) uses a static permittivity of 5 to 27 by axis.", "A limit is the Fermi level at which the first of these native defects costs nothing, and says nothing of whether a dopant dissolves or is shallow.", "The remaining notes are on the crystal's structure and ground state.", "A real form can lie above another if it is made at high pressure or temperature. DFT can also misrank two forms, as r²SCAN puts rutile above anatase, and hcp Co above bcc.", "In our tests on thirteen oxides of pentavalent V, the gap in r²SCAN was from 13% narrower than the measured one to 30% wider, and more often wider."], "caution": "The crystal's structure or ground state is in some doubt; see the notes after the results.", "structure": {"origin_choice": 2, "cell": {"a": 3.535, "b": 11.563, "c": 4.222}, "sites": [["V", "4e", 0.25, 0.1018, 0.1119], ["O", "2a", 0.25, 0.25, 0.0065], ["O", "4e", 0.25, 0.1032, 0.4852], ["O", "4e", 0.25, 0.5687, 0.9962]], "relaxed_in": "r²SCAN+rVV10", "starting_structure": "a measured one from the Crystallography Open Database"}, "values": {"host_band_gap_eV": 3.26, "p_type_limit_above_valence_band_eV": 1.99, "n_type_limit_below_conduction_band_eV": -0.29, "growth_for_these_limits": "the best for each doping"}, "ground_state": {"method": "r²SCAN+rVV10", "program": "our DFT code", "energy_above_hull_meV_per_atom": 13, "magnetic_order": "none"}, "notes_on_the_results": {"notes": ["Aligned by the mean electrostatic potential, HSE06's valence-band top lies 0.66 eV below r²SCAN+rVV10's, and its conduction-band bottom 0.59 eV above r²SCAN+rVV10's, whose gap is 2.01 eV with the supercell's settings. HSE06 can make a gap this wide too narrow, and both limits too hopeful. In our tests the limits were up to 0.7 eV too hopeful in main-group oxides and nitrides, and the gaps fell shortest in salts, while those of titanates and a tantalate were about right. The chemical potentials are bounded by the crystal's competing phases, calculated in our DFT code with r²SCAN+rVV10 at 0 K, and by O₂ at 1000 K and 1 bar, with free energies from CODATA and the NIST-JANAF tables. Any lower form of its own formula is ignored.", "p-type limit: 1.99 eV, counted from the valence-band top into the gap. With the Fermi level there, the O vacancy (2+) costs nothing. This is in the growth that favours p-type doping most, with chemical potentials, counted from the elements at 0 K, of −5.98 eV for V and −1.10 eV for O, in equilibrium with solid V₃O₇ from the Materials Project.", "In that growth, with the Fermi level at the valence-band top, the formation energies, in the order in which the donors would pin it, are −3.97 eV for the O vacancy (2+), −11.73 eV for V on O (7+), −6.69 eV for interstitial V (4+, spin 1/2), −7.65 eV for interstitial V (5+), −6.33 eV for V on O (5+, spin 1), −7.45 eV for V on O (6+, spin 1/2), −4.50 eV for V on O (4+, spin 1/2), −1.66 eV for V on O (3+, spin 1) and 1.10 eV for V on O (2+, spin 3/2). Around the O vacancy (2+), one V atom nearby moves 1.0 Å away from the site, and then has 5 O at 1.71 to 1.99 Å.", "n-type limit: −0.29 eV, counted from the conduction-band bottom into the gap, and so inside the band. Only with the Fermi level there would interstitial O (2−) cost nothing. In a gap this wide, the error in that edge leaves it open whether n-type doping is hindered. This is in the same growth.", "In that growth, with the Fermi level at the conduction-band bottom, the formation energies, in the order in which the acceptors would pin it, are 0.57 eV for interstitial O (2−), 2.49 eV for the V vacancy (4−, spin 1/2), 3.51 eV for the V vacancy (5−), 4.14 eV for O on V (3−), 4.01 eV for O on V (2−, spin 1/2), 2.27 eV for interstitial O (−, spin 1/2) and 5.82 eV for O on V (−). Where a defect costs more at a greater charge, by these energies it never takes that charge with the Fermi level in the gap. Interstitial O (2−) has 1 V at 1.61 Å, and one V atom has moved 1.1 Å towards it.", "O on V (+) is left out, since it doesn't hold that charge here, and takes electrons from the valence band or from distant atoms. V on O (+), O on V (5−), O on V (4−) and V on O (−) are left out, since each doesn't hold that charge here, and gives electrons to the conduction band or to distant atoms. Whether a defect holds a charge was tested only in PBEsol or r²SCAN, so a state that is left out might be held with the Fermi level between r²SCAN's band edge and HSE06's. The n-type limit lies beyond r²SCAN's own band edge, so such a state could pin the Fermi level sooner. A hole or an electron in a wide orbital that is made of a band's own states is taken to move with that band's edge from r²SCAN to HSE06. The formation energies above include that change, which is 0.59 eV for V on O (2+, spin 3/2).", "The remaining notes are on the crystal's structure and ground state.", "The crystal's relaxation began in space group Pmn2_1 with 14 atoms in the primitive cell, and ended within 0.03 Å of the higher symmetry of space group Pmmn.", "The crystal lies 13 meV per atom above another structure of this formula, one from our own calculations in space group P4/n."]}, "run_times": {"this_property": ["Our DFT code, r²SCAN single point, 2 runs (14 atoms): 6 s (48 k-points) and 9 s (224 k-points) on 4 vCPUs (AMD EPYC).", "Our DFT code, r²SCAN single point with band energies (14 atoms, 48 k-points, bands at 97 k-points): 7 s on 16 vCPUs (AMD EPYC).", "Our DFT code, r²SCAN single point with band energies, 3 runs (14 atoms): from 8 s (48 k-points, bands at 31 k-points) to 9 s (120 k-points, bands at 4 k-points) on 4 vCPUs (AMD EPYC), summing to 25 s.", "Our DFT code, HSE06 single point with band energies (14 atoms, 64 k-points, bands at 3 k-points): 49 s on 16 vCPUs (AMD EPYC).", "Our DFT code, r²SCAN DFPT Γ-point phonons, permittivity and Born charges with their ground state (14 atoms, 100 k-points, further k-points of its own for the field's response): 31 s on 16 vCPUs (AMD EPYC).", "pydefect, finite-size charge corrections, 83 runs: 2 to 5 s each on 4 vCPUs, summing to 4.0 min.", "Its runs, timed or not, include those on the perfect crystal, and any on an element, but not those behind its hull of competing phases."]}}